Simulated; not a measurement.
{"formula": "Cu2SnS3", "space_group": "Cmc2_1", "property": "optical response and colour of a metal", "method": {"name": "r²SCAN", "program": "dft", "known_error": "In our tests on 21 metals, its reflectance near 633 nm missed the measured one by 4 percentage points in the median, but by 19 to 28 in copper, TiN and AuAl₂, and in an earlier test by 38 in VN."}, "notes": ["The spectrum is that of independent particles, without local fields or spin–orbit coupling. The free electrons' damping isn't calculated, but taken as 0.1 eV. The transitions between bands are smeared by 0.1 eV, and their lifetimes, which would smooth peaks and dips, are left out.", "A reflectance is a flat surface's at normal incidence, and the colour is that of its mirror reflection in daylight. They and ε are means over polarisations. The film is free-standing and has that mean ε, and the sunlight is AM1.5G. The sphere is far smaller than the wavelength, and a value for a range is a mean over photon energy. The dip is the lowest clear local minimum from 390 to 750 nm, and its place is only rough.", "r²SCAN puts the filled d bands of Cu too high, so any transitions from them begin too low, in a true metal by some tenths of an eV.", "The remaining notes are on the crystal's structure and ground state.", "r²SCAN puts Cu's and Ag's filled d levels too high, so such a compound's gap is typically 0.6 to 1.1 eV too narrow, and can close."], "caution": "Some of these results are doubtful; see the notes after them.", "values": {"unscreened_plasma_energy_of_free_electrons_eV": null, "polarisation_of_plasmon_and_onset": "none, as they are those of the mean ε", "lowest_plasmon_eV": null, "interband_onset_eV": null, "reflectance_percent": {"450 nm": 25, "550 nm": 30, "633 nm": 33, "650 nm": 32}, "permittivity_at_633_nm": {"ε1": 9.5, "ε2": 7.3}, "dip_in_reflectance": {"wavelength_nm": 480, "reflectance_percent": 24}, "interband_ε2": {"0.5 eV": 4.2, "0.75 eV": 4.3, "1 eV": 5.6, "1.25 eV": 5.5, "1.5 eV": 4.9, "2 eV": 7.8, "3 eV": 5.3, "5 eV": 9.8}, "colour_CIELAB": {"L*": 62, "a*": 3, "b*": 8, "C*": 8}, "sunlight_absorbed_by_an_opaque_piece_percent": 70, "daylight_through_a_10_nm_film_percent": 51, "width_of_hyperbolic_range_eV": 0.0, "absorption_of_a_small_sphere_in_water_um2_per_um3": {"400 to 700 nm": 10, "700 to 1350 nm": 3.7}, "mean_interband_ε2_from_800_to_2500_nm": 4.9}, "structure": {"cell": {"a": 11.439, "b": 6.619, "c": 6.339}, "sites": [["Cu", "8b", 0.1693, 0.1645, 0], ["Sn", "4a", 0, 0.3158, 0.4817], ["S", "4a", 0, 0.3175, 0.8789], ["S", "8b", 0.1766, 0.1564, 0.3612]], "relaxed_in": "r²SCAN", "starting_structure": "a calculated one from the Alexandria database"}, "ground_state": {"method": "r²SCAN", "program": "dft", "energy_above_hull_meV_per_atom": 30, "magnetic_order": "none"}, "notes_on_the_results": {"notes": ["In this method it is a semimetal, whose few free carriers depend on how the Fermi level is smeared. Their plasma energy comes out under 0.1 eV, which is too rough to count as a value, and the plasmon gets none either.", "Up to 8 eV, the mean ε₂ of the transitions between bands has local peaks of 6.1 at 1.1 eV, 7.8 at 2.1 eV, 9.8 at 5.0 eV and 7.9 at 7.6 eV. It is already over 1 at 0.3 eV, the lowest energy that is looked at, so no onset is given.", "At 633 nm, depending on the polarisation, it reflects 32% along a, 28% along b and 38% along c, a contrast of 10 points.", "Between 0.5 and 5 eV, a small sphere of it in water absorbs with its most prominent peak at 2.44 eV, where its cross-section for each volume is 13 μm² per μm³ and ε is 3.3 + 5.4i for the polarisation that absorbs most. By 5 eV that cross-section has risen further, to 36. The sphere's plasmon needs ε₁ near −3.5 and a small ε₂.", "From 7.53 eV to 7.74 eV, ε₁ is negative for one polarisation and positive for another. But to count as hyperbolic it has to be larger in size than ε₂ in both, and no such range is 0.05 eV wide. Within that stretch it comes nearest at 7.66 eV, where ε is 0.74 + 8.5i along a, 0.46 + 7.8i along b and −0.64 + 7.3i along c.", "The remaining notes are on the crystal's structure and ground state.", "Another structure of this formula, a measured one (COD 7246217) in space group Cc, lies 10 meV per atom below the crystal."]}, "run_times": {"this_property": ["r²SCAN single point with independent-particle optics (12 atoms, 256 k-points, 69 empty bands): 56 min on 4 vCPUs (AMD EPYC)."]}}